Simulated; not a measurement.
{"formula": "BeO", "space_group": "P4_2/mnm", "property": "lattice thermal conductivity", "of": {"temperature_K": 600}, "method": {"name": "the phonons' Boltzmann equation with three-phonon, four-phonon and isotope scattering, and wave-like tunnelling between branches, on forces from r²SCAN", "program": "The DFT code, phono3py 4.13 and FourPhonon 1.3, with our own scripts for the force constants", "known_error": "In our test of r²SCAN near 300 K on 44 crystals that are bonded in three dimensions, it lay typically 13% above single crystals' measured values and 50% above polycrystals', and one in ten was off by a factor of 2."}, "notes": ["The conductivity is a mean over directions, for the perfect lattice as it is at 0 K, whether or not that survives to this temperature.", "The force constants were fitted to the forces in 90 randomly displaced supercells, with Born charges found by perturbation theory with r²SCAN.", "The strongest bonds set the cubic forces' share, which says little of a loosely held atom.", "The carriers' medians are weighted by the heat that each mode carries, and that of the free path needn't be the product of the other two. These medians follow whichever modes still carry the heat, so more scattering can raise them.", "Branches are counted from the lowest at each wavevector.", "The phonons' mesh has 1,377 wavevectors, and a listed mode's share of the heat is that of all its equivalent wavevectors together. The modes nearest Γ also stand for the longer waves that the mesh misses, so their shares, and those of the lowest frequencies, depend on the mesh.", "Tunnelling between branches is in the conductivity, and is left out of the shares of the heat and of the medians.", "The grains' walls are taken to scatter every phonon. The values by axis within one grain have the bulk crystal's tunnelling.", "Wavevectors q are in the reciprocal axes of the conventional cell.", "The remaining notes are on the crystal's structure and ground state.", "A real form can lie above another if it is made at high pressure or temperature. DFT can also misrank two forms, as r²SCAN puts rutile above anatase, and hcp Co above bcc.", "The gap in r²SCAN is typically 20 to 30% too narrow, by our tests."], "caution": "The crystal's structure or ground state is in some doubt; see the notes after the results.", "values": {"conductivity_W_per_m_K": 73, "conductivity_by_axis_W_per_m_K": {"a": 58, "b": 58, "c": 100}, "isotopically_pure_conductivity_W_per_m_K": 74, "conductivity_in_100_nm_grains_W_per_m_K": 50, "conductivity_by_axis_within_one_100_nm_grain_W_per_m_K": {"a": 38, "b": 38, "c": 72}, "frequency_below_which_heat_is_carried_in_100_nm_grains_cm-1": {"50%": 333, "90%": 556}, "percent_of_heat_by_the_lowest_three_branches_in_100_nm_grains": 49, "lattice_thermal_diffusivity_mm2_per_s": 15, "isochoric_heat_capacity_MJ_per_m3_K": 4.79, "heat_carriers": {"median_free_path_nm": 30, "median_speed_km_per_s": 6.4, "median_lifetime_ps": 4.4, "percent_of_heat_capacity_that_carries_half_the_heat": 4.4}, "frequency_below_which_heat_is_carried_cm-1": {"50%": 280, "90%": 502}, "percent_of_heat_by_frequency_cm-1": {"0 to 100": 14, "100 to 200": 20, "200 to 300": 20, "300 to 400": 20, "400 to 500": 15, "500 to 600": 6, "over 600": 5}, "percent_of_heat_by_branch": {"1": 22, "2": 24, "3": 14, "4": 11, "5": 7, "6": 6, "7 to 24": 17}, "modes_that_carry_the_most_heat": [{"branch": 2, "at": "q = (1/9, 0, 0)", "equivalent_wavevectors": 4, "frequency_cm-1": 58, "speed_km_per_s": 7.2, "lifetime_ps": 88, "percent_of_heat": 2.5}, {"branch": 1, "at": "q = (1/9, 0, 1/17)", "equivalent_wavevectors": 8, "frequency_cm-1": 77, "speed_km_per_s": 7.1, "lifetime_ps": 43, "percent_of_heat": 2.0}, {"branch": 3, "at": "q = (1/9, 0, 1/17)", "equivalent_wavevectors": 8, "frequency_cm-1": 127, "speed_km_per_s": 12, "lifetime_ps": 15, "percent_of_heat": 1.8}, {"branch": 1, "at": "q = (1/9, 0, 0)", "equivalent_wavevectors": 4, "frequency_cm-1": 55, "speed_km_per_s": 6.8, "lifetime_ps": 70, "percent_of_heat": 1.8}, {"branch": 2, "at": "q = (1/9, 0, 1/17)", "equivalent_wavevectors": 8, "frequency_cm-1": 78, "speed_km_per_s": 7.1, "lifetime_ps": 32, "percent_of_heat": 1.5}, {"branch": 3, "at": "q = (0, 0, 1/17)", "equivalent_wavevectors": 2, "frequency_cm-1": 94, "speed_km_per_s": 13, "lifetime_ps": 35, "percent_of_heat": 1.4}, {"branch": 2, "at": "q = (1/9, 1/9, 1/17)", "equivalent_wavevectors": 8, "frequency_cm-1": 100, "speed_km_per_s": 7.4, "lifetime_ps": 25, "percent_of_heat": 1.1}, {"branch": 3, "at": "q = (1/9, 1/9, 1/17)", "equivalent_wavevectors": 8, "frequency_cm-1": 158, "speed_km_per_s": 11, "lifetime_ps": 9.6, "percent_of_heat": 1.0}], "heat_capacity_weighted_anharmonic_linewidth_percent_of_frequency": 0.95, "cubic_forces_at_classical_thermal_displacements_percent_of_harmonic": 18, "four_phonon_percent_of_heat_carrying_phonons_scattering": 10, "tunnelling_percent_of_conductivity": 1}, "structure": {"cell": {"a": 4.604, "c": 2.683}, "sites": [["Be", "4f", 0.1733, 0.1733, 0], ["O", "4g", 0.1889, 0.8111, 0]], "relaxed_in": "r²SCAN", "starting_structure": "a calculated one from the Materials Project"}, "ground_state": {"method": "r²SCAN", "program": "dft", "energy_above_hull_meV_per_atom": 15, "magnetic_order": "none"}, "notes_on_the_results": {"notes": ["The conductivity would be 17% higher without four-phonon scattering, and 4% lower in the relaxation-time approximation.", "Our own correction for the longest sound waves, which phono3py's mesh samples poorly, gives 7% of the conductivity.", "By the fitted force constants, the lowest optical mode at Γ is 190 cm⁻¹, moving the atoms mostly perpendicular to c, with 77% of its kinetic energy on O and 23% on Be; and the lowest mode of the waves that double the cell, at X, is 223 cm⁻¹, moving the atoms mostly along c, with 65% of its kinetic energy on O and 35% on Be.", "A separate calculation of its harmonic spectrum, by frozen waves, found no imaginary mode at its own wavevectors.", "The remaining notes are on the crystal's structure and ground state.", "The crystal lies 15 meV per atom above another structure of this formula, a measured one (COD 9008861) in space group P6_3mc."]}, "run_times": {"this_property": ["Drawing of randomly displaced supercells: 1 s on 4 vCPUs (AMD EPYC).", "r²SCAN single point, 92 runs: from 5 s (32 atoms, 2×2×2 k-mesh) to 11 s (40 atoms, 18 k-points) on 4 vCPUs (AMD EPYC), summing to 12 min.", "r²SCAN single point, 2 runs (40 atoms, 3×3×3 k-mesh): 7 s each on 16 vCPUs (AMD EPYC).", "r²SCAN DFPT permittivity and Born charges with their ground state (8 atoms, 160 k-points, further k-points of its own for the field's response): 5 s on 4 vCPUs (AMD EPYC).", "phono3py and FourPhonon, phonon Boltzmann transport with three-phonon scattering and randomly sampled four-phonon processes, after a fit of force constants to given forces (8 atoms, 1,377 three-phonon q-points): 3.2 min on 16 vCPUs (AMD EPYC).", "Together these used 1.7 vCPU-hours."]}}